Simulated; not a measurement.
{"formula": "La2MgSb4", "space_group": "P-4m2", "property": "optical response and colour of a metal", "method": {"name": "r²SCAN+rVV10", "program": "dft", "known_error": "In our tests on 21 metals, its reflectance near 633 nm missed the measured one by 4 percentage points in the median, but by 19 to 28 in copper, TiN and AuAl₂, and in an earlier test by 38 in VN."}, "notes": ["The spectrum is that of independent particles, without local fields or spin–orbit coupling. The free electrons' damping isn't calculated, but taken as 0.1 eV. The transitions between bands are smeared by 0.1 eV, and their lifetimes, which would smooth peaks and dips, are left out.", "A reflectance is a flat surface's at normal incidence, and the colour is that of its mirror reflection in daylight. They and ε are means over polarisations. The film is free-standing and has that mean ε, and the sunlight is AM1.5G. The sphere is far smaller than the wavelength, and a value for a range is a mean over photon energy. The dip is the lowest clear local minimum from 390 to 750 nm, and its place is only rough.", "r²SCAN+rVV10 misplaces the f levels of La, so the transitions from or to them are unreliable.", "The lowest plasmon is taken as the first energy at which ε₁ rises through zero with an ε₂ under 2, or under 5 if that zero is sharp. The strongest peak of energy loss can lie far higher. Over 8 eV ε₁ often grazes zero, so the plasmon can be many eV wide, and another zero could have counted. Its energy hasn't been tested against measurement."], "structure": {"cell": {"a": 4.334, "c": 11.385}, "sites": [["La", "2g", 0, 0.5, 0.2667], ["Mg", "1a", 0, 0, 0], ["Sb", "1c", 0.5, 0.5, 0.5], ["Sb", "1d", 0, 0, 0.5], ["Sb", "2g", 0, 0.5, 0.8368]], "relaxed_in": "r²SCAN+rVV10", "starting_structure": "a calculated one, made by putting other elements into a structure from the Materials Project or the Crystallography Open Database and relaxing it with the learned potential PET-OMat"}, "values": {"unscreened_plasma_energy_of_free_electrons_eV": 3.65, "least_unscreened_plasma_energy_over_polarisations_eV": 0.57, "polarisation_of_plasmon_and_onset": "across c", "lowest_plasmon_eV": 13.84, "interband_onset_eV": null, "reflectance_percent": {"450 nm": 45, "550 nm": 39, "633 nm": 37, "650 nm": 36}, "permittivity_at_633_nm": {"ε1": 8.7, "ε2": 9.4}, "dip_in_reflectance": {"wavelength_nm": 700, "reflectance_percent": 33}, "interband_ε2": {"0.5 eV": 20, "0.75 eV": 13, "1 eV": 7.5, "1.25 eV": 6.6, "1.5 eV": 7.0, "2 eV": 9.7, "3 eV": 15, "5 eV": 8.4}, "colour_CIELAB": {"L*": 69, "a*": 1, "b*": -6, "C*": 6}, "sunlight_absorbed_by_an_opaque_piece_percent": 52, "daylight_through_a_10_nm_film_percent": 36, "width_of_hyperbolic_range_eV": 0.94, "absorption_of_a_small_sphere_in_water_um2_per_um3": {"400 to 700 nm": 12, "700 to 1350 nm": 9.4}, "mean_interband_ε2_from_800_to_2500_nm": 10}, "ground_state": {"method": "r²SCAN+rVV10", "program": "dft", "energy_above_hull_meV_per_atom": 30, "magnetic_order": "none"}, "notes_on_the_results": {"notes": ["The free electrons' plasma energy is 3.65 eV (4.5 across c and 0.6 along c). The plasmon is given for light polarised across c, where the crystal conducts best. That polarisation's ε₁ first rises through zero at 1.62 eV, but with an ε₂ of 7.0 that is too damped to count as a plasmon. The lowest zero that is sharp, or has little loss, is the plasmon at 13.84 eV.", "Up to 8 eV, the mean ε₂ of the transitions between bands has a local peak of 16 at 3.1 eV. For light polarised across c, the ε₂ of the transitions between bands is already over 1 at 0.3 eV, the lowest energy that is looked at, so no onset is given. A clear window, in which it stays under 1 just above the plasmon, is looked for only where the plasmon lies under 5 eV.", "At 633 nm, depending on the polarisation, it reflects 36% across c and 40% along c, a contrast of 4 points.", "Between 0.5 and 5 eV, a small sphere of it in water absorbs with its most prominent peak at 1.56 eV, where its cross-section for each volume is 15 μm² per μm³ and ε is −1.3 + 7.4i for the polarisation that absorbs most. By 5 eV that cross-section has risen further, to 56. The sphere's plasmon needs ε₁ near −3.5 and a small ε₂.", "From 0.3 eV, the lowest energy that is looked at, to 1.24 eV the crystal is hyperbolic: ε₁ is negative for one polarisation and positive for another, and in both larger in size than ε₂. The loss matters least at 0.40 eV, where ε is −161 + 61i across c and 15 + 3.3i along c. Its upper end is set by the negative ε₁, and just beyond it ε is −8.4 + 8.4i across c."]}, "run_times": {"this_property": ["r²SCAN+rVV10 single point with independent-particle optics (7 atoms, 294 k-points, 147-point k-mesh for the optics, 129 bands, k·p interpolation between the k-points): 95 s on 4 vCPUs (AMD EPYC)."]}}